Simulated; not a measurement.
{"what": "The least recoil energy that knocks N off a surface, as in sputtering and in the ion step of plasma atomic layer etching", "surface": "AlN(10-10), with one OH on each top Al and one H on each top N", "kick": "It's given to the N atom, along the outward normal.", "series": "Other records change the material, its ending, the modifier, its coverage, the kicked atoms or the angle.", "method": "Born–Oppenheimer molecular dynamics in plane-wave PAW DFT, with r²SCAN in VASP, a cutoff of 400 eV and no dipole correction. It has Γ alone, Gaussian smearing of 0.08 eV, whose free energy it follows, and the PAW files Al, H, N and O.", "search": "The kicked atoms are given one common velocity, and the rest start still, at 0 K. Velocity Verlet moves them on VASP's forces, with no thermostat and a time step that keeps each move under about 0.1 Å. As bonds stretch, the electrons are solved again from spin-polarised starts, and a lower state is taken. A trial near the threshold then goes back to about where that state became the lower. The energy that it still gains is added to the outward motion of the kicked atoms and their ligands. A trial ends once the leading atom has turned back, or has come clear, with whatever it carries, by 2.5 Å more than the covalent radii's sum and at least 4 Å, or by 0.8 Å less once it's over the whole slab and pulled by under 0.2 eV/Å. One that does neither in 1.6 ps or 700 steps, or that nears the slab's next image, counts as not leaving. One that is clear counts as leaving if it has energy to spare. That is its kinetic energy along the normal, less the binding that remains and the numerical drift of the total energy, of which a hot molecule, or one with atoms that weren't kicked, is charged only its rise's share. The binding comes from the slab and the fragment calculated apart, each neutral and as it stands. Kicks are tried until one that takes it off and one that doesn't lie within 6%. That assumes that a stronger kick never does less, which can fail where the atom runs into others or can take them with it. Where that seemed likely, a weaker kick was tried too.", "limits": "This is one site and one direction, and counts only the first flight. What leaves is taken to be neutral, and the electrons stay in their lowest state that was found. Their total spin is free to change, which a real flight may be too quick for, and would then cost more. There are no vibrations, which would spread the threshold, and no spin–orbit coupling, which would lower it for a heavy open-shell atom. It isn't the ion energy at which sputtering begins, since an ion passes on only part of its energy, and that has to be turned outwards.", "check_against_measurements": "Three thresholds in r²SCAN were checked against electron-beam damage. A threshold's largest part is the energy to free an atom, which was checked by 24 elements' cohesive energies, without zero-point or spin–orbit terms. In r²SCAN those are a mean of 0.36 eV (6%) off, and the differences between elements 0.51 eV (25%), of which 94% have the right sign. The three thresholds meet the marks that were set beforehand, and those differences miss theirs, of 20%. Neither check has a surface of this sort, so it's unchecked.", "slab": "Al₄₈H₂₄N₄₈O₁₂, over 93 Å². The slab was cut from the bulk crystal, with 4 bilayers and the same ending on its back. That and the lowest 2 bilayers are held. The best arrangements from annealing with the learned potential PET-MAD-S were at most 0.01 eV lower in DFT. A search found a rearranged form of the unmodified surface that r²SCAN+rVV10 puts 1.34 eV a cell lower, which wasn't used. Its lattice is r²SCAN+rVV10's, from our DFT code. Its free atoms were relaxed in r²SCAN in VASP, to a largest force of 0.03 eV/Å.", "threshold_in_r²SCAN": {"eV": 18.9, "between_eV": [18.51, 19.19], "found": "as the middle of those two kicks, to within 1.8%", "the_N_leaves_just_above_it_as": "N", "ratio_to_the_frozen_removal_energy": 1.6}, "the_kicked_atoms": {"about": "In r²SCAN, before the kick. Bonds are judged by distance, up to 1.25 times the covalent radii's sum, but none is counted between a compound's cations, and only one for an H on a non-metal. Bader's charges scatter by about 0.1 e between like atoms.", "kicked_mass_Da": 14.0, "depth_of_the_N_under_the_highest_atom_Å": 3.08, "bonds_to_the_rest_Å": {"N–Al": [1.88, 1.88, 1.89, 1.89]}, "in_the_way": "Going straight, a kicked N would pass 0.84 Å from H 107. They're 3.19 Å apart at rest, and their covalent radii sum to 1.02. So it probably has to squeeze past, and the threshold may not be a measure of its bonds alone.", "Bader_charges_e": {"the_kicked_N": -2.39, "mean_of_the_atoms_that_hold_it": {"Al": 2.41}}, "the_slab's_gap_on_these_k_points_eV": 5.14}, "frozen_removal_energy": {"about": "The energy to take the kicked atoms far away with every atom frozen, theirs and the slab's, as single points on the r²SCAN structure. The slab and the free atoms are each neutral, and each the lowest that a few starting spins led to. The other methods start from r²SCAN's electronic states, and only rVV10 has long-range dispersion. Nothing relaxes, so it's more than a desorption energy.", "eV": {"r²SCAN": 11.76, "r²SCAN+rVV10": 11.85, "PBEsol": 11.78, "RPBE": 10.89, "HSE06": 11.57}, "the_methods": "agree that it costs energy", "spread_eV": 0.96, "spread_%_of_r²SCAN's": 8.2, "moments_in_r²SCAN_μB": {"free N": 3, "the slab that is left": 1.0}}, "trials_in_r²SCAN": [{"kick_eV": 16.76, "outcome": "the N turned back", "after_fs": 75, "steps_calculated": 75, "highest_rise_Å": 2.54, "gained_by_changes_of_spin_state_eV": 0.45, "drift_of_the_total_energy_%_of_the_kick": 1.1}, {"kick_eV": 17.86, "outcome": "the N turned back", "after_fs": 88, "steps_calculated": 91, "highest_rise_Å": 3.14, "gained_by_changes_of_spin_state_eV": 0.25, "drift_of_the_total_energy_%_of_the_kick": 1.9}, {"kick_eV": 18.51, "outcome": "the N turned back", "after_fs": 121, "steps_calculated": 128, "highest_rise_Å": 3.64, "gained_by_changes_of_spin_state_eV": 0.28, "drift_of_the_total_energy_%_of_the_kick": 3.0}, {"kick_eV": 19.19, "outcome": "N leaves", "after_fs": 67, "steps_calculated": 72, "highest_rise_Å": 4.99, "kinetic_energy_along_the_normal_eV": 1.82, "binding_that_remains_eV": 0.1, "spare_eV": 1.67, "gained_by_changes_of_spin_state_eV": 0.95, "drift_of_the_total_energy_%_of_the_kick": 0.3}, {"kick_eV": 20.95, "outcome": "N leaves", "after_fs": 56, "steps_calculated": 74, "highest_rise_Å": 5.22, "kinetic_energy_along_the_normal_eV": 3.62, "binding_that_remains_eV": 0.07, "spare_eV": 3.34, "gained_by_changes_of_spin_state_eV": 1.04, "drift_of_the_total_energy_%_of_the_kick": 1.0}], "least_energy_of_a_particle_that_could_give_the_kick": {"about": "By the kinematics of one elastic head-on collision, from the r²SCAN threshold. They hold only for one direct hit from behind the atom, as by an electron that has crossed a thin foil, and aren't thresholds for a plasma's ions.", "an_ion_eV": {"He": 27.3, "Ne": 19.5, "Ar": 24.5, "Kr": 38.4, "Xe": 54.1}, "an_electron_keV": 109.0}, "tests_of_the_method": {"The frozen removal energy in r²SCAN on a shifted 2×2 mesh": {"eV": 11.83, "difference_eV": 0.07, "difference_%": 0.6}}, "structure": {"about": "In Å, with atoms counted from 0.", "cell": [[10.556, 0.0, 0.0], [-4.685, 8.773, 0.0], [0.0, 0.0, 27.3]], "symbols": ["Al", "Al", "Al", "Al", "Al", "Al", "N", "N", "N", "N", "N", "N", "Al", "Al", "Al", "Al", "Al", "Al", "N", "N", "N", "N", "N", "N", "Al", "Al", "Al", "Al", "Al", "Al", "N", "N", "N", "N", "N", "N", "Al", "Al", "Al", "Al", "Al", "Al", "N", "N", "N", "N", "N", "N", "Al", "Al", "Al", "Al", "Al", "Al", "N", "N", "N", "N", "N", "N", "Al", "Al", "Al", "Al", "Al", "Al", "N", "N", "N", "N", "N", "N", "Al", "Al", "Al", "Al", "Al", "Al", "N", "N", "N", "N", "N", "N", "Al", "Al", "Al", "Al", "Al", "Al", "N", "N", "N", "N", "N", "N", "O", "H", "O", "H", "O", "H", "O", "H", "O", "H", "O", "H", "H", "H", "H", "H", "H", "H", "O", "H", "O", "H", "O", "H", "O", "H", "O", "H", "O", "H", "H", "H", "H", "H", "H", "H"], "positions": [[4.12, 2.172, 4.15], [1.777, 6.558, 4.15], [6.857, 3.634, 4.15], [4.515, 8.02, 4.15], [-0.961, 5.096, 4.15], [1.382, 0.71, 4.15], [3.225, 3.842, 4.241], [0.882, 8.228, 4.241], [5.963, 5.304, 4.241], [8.305, 0.917, 4.241], [-1.856, 6.766, 4.241], [0.487, 2.38, 4.241], [4.293, 5.137, 5.088], [6.636, 0.75, 5.088], [-3.525, 6.599, 5.088], [-1.182, 2.212, 5.088], [-0.787, 8.061, 5.088], [1.556, 3.675, 5.088], [3.409, 6.792, 5.072], [5.751, 2.406, 5.072], [6.147, 8.254, 5.072], [8.489, 3.868, 5.072], [3.014, 0.944, 5.072], [0.671, 5.33, 5.072], [5.475, 2.924, 6.861], [3.133, 7.31, 6.861], [-2.343, 4.386, 6.861], [0.0, -0.001, 6.861], [0.395, 5.848, 6.861], [2.738, 1.462, 6.861], [4.582, 4.599, 6.868], [6.924, 0.212, 6.868], [-3.237, 6.061, 6.868], [-0.894, 1.675, 6.868], [-0.499, 7.523, 6.868], [1.844, 3.137, 6.868], [5.673, 5.849, 7.768], [8.015, 1.463, 7.768], [-2.145, 7.311, 7.768], [0.197, 2.925, 7.768], [5.278, 0.0, 7.768], [2.935, 4.387, 7.768], [4.778, 7.523, 7.762], [7.121, 3.137, 7.762], [1.645, 0.212, 7.762], [-0.697, 4.599, 7.762], [4.383, 1.674, 7.762], [2.041, 6.061, 7.762], [6.843, 3.656, 9.552], [4.501, 8.042, 9.552], [-0.974, 5.118, 9.552], [1.368, 0.731, 9.552], [1.763, 6.58, 9.552], [4.106, 2.194, 9.552], [5.95, 5.33, 9.558], [8.292, 0.943, 9.558], [-1.868, 6.792, 9.558], [0.475, 2.406, 9.558], [0.87, 8.254, 9.558], [3.212, 3.868, 9.558], [-3.514, 6.579, 10.459], [-1.171, 2.193, 10.459], [-0.776, 8.042, 10.459], [1.567, 3.655, 10.459], [6.646, 0.731, 10.459], [4.304, 5.118, 10.459], [6.147, 8.254, 10.452], [-2.066, 3.867, 10.452], [3.014, 0.943, 10.452], [0.672, 5.329, 10.452], [5.752, 2.405, 10.452], [3.409, 6.792, 10.452], [-2.354, 4.406, 12.232], [-0.011, 0.02, 12.232], [0.384, 5.869, 12.231], [2.727, 1.482, 12.232], [3.122, 7.331, 12.231], [5.465, 2.944, 12.232], [-3.238, 6.062, 12.247], [-0.895, 1.675, 12.247], [-0.5, 7.524, 12.247], [1.843, 3.137, 12.247], [6.923, 0.213, 12.247], [4.58, 4.599, 12.247], [-2.137, 7.288, 13.168], [0.206, 2.902, 13.168], [0.601, 8.75, 13.168], [2.944, 4.364, 13.168], [8.024, 1.439, 13.168], [5.681, 5.826, 13.168], [1.66, 0.187, 13.078], [-0.683, 4.573, 13.078], [4.397, 1.649, 13.079], [2.055, 6.036, 13.077], [7.135, 3.111, 13.078], [4.792, 7.498, 13.077], [-1.941, 6.727, 14.798], [-1.23, 7.125, 15.319], [0.4, 2.341, 14.798], [1.109, 2.739, 15.321], [0.794, 8.186, 14.797], [1.501, 8.582, 15.324], [3.135, 3.802, 14.797], [3.84, 4.203, 15.324], [8.219, 0.877, 14.797], [8.927, 1.275, 15.321], [5.873, 5.266, 14.798], [6.58, 5.664, 15.322], [1.459, 0.533, 14.027], [-0.882, 4.92, 14.027], [4.197, 1.997, 14.027], [1.854, 6.383, 14.026], [6.935, 3.459, 14.027], [4.592, 7.845, 14.026], [4.482, 1.697, 2.521], [3.759, 1.331, 2.0], [2.139, 6.083, 2.521], [1.415, 5.717, 2.001], [7.219, 3.159, 2.521], [6.495, 2.793, 2.001], [4.877, 7.546, 2.521], [4.154, 7.18, 2.0], [-0.599, 4.622, 2.521], [-1.322, 4.256, 2.0], [1.744, 0.235, 2.521], [-3.665, 8.642, 2.001], [3.048, 4.2, 3.295], [0.706, 8.587, 3.295], [5.787, 5.662, 3.295], [8.129, 1.276, 3.295], [-2.032, 7.125, 3.295], [0.311, 2.738, 3.295]], "held_atoms": [0, 1, 2, 3, 4, 5, 6, 7, 8, 9, 10, 11, 12, 13, 14, 15, 16, 17, 18, 19, 20, 21, 22, 23, 24, 25, 26, 27, 28, 29, 30, 31, 32, 33, 34, 35, 36, 37, 38, 39, 40, 41, 42, 43, 44, 45, 46, 47, 114, 115, 116, 117, 118, 119, 120, 121, 122, 123, 124, 125, 126, 127, 128, 129, 130, 131], "kicked_atoms": [78], "direction_of_the_kick": [0, 0, 1], "moves_of_over_0.2_Å_by_the_end_of_the_trial_at_19.19_eV": {"Al 72": [-0.12, 0.22, 0.18], "N 78": [0.81, -0.97, 4.99], "Al 84": [0.11, 0.07, 0.58], "Al 89": [-0.18, -0.13, 0.68], "N 95": [0.04, -0.1, 0.17], "O 96": [1.08, 1.02, 0.34], "H 97": [0.34, 0.65, 0.78], "H 99": [0.17, -0.07, -0.29], "O 100": [0.72, 0.29, 0.0], "H 101": [0.9, 0.25, -0.39], "O 102": [-0.64, -0.48, -0.09], "H 103": [-1.14, -0.43, 0.21], "O 106": [-1.27, -0.07, 0.45], "H 107": [-1.7, -0.71, 0.81], "H 109": [0.11, -0.15, 0.19], "H 112": [0.11, -0.17, 0.19]}}, "run_times": ["r²SCAN relaxation in VASP (132 atoms): 186 s on 32 vCPUs (AMD EPYC).", "single point in VASP (r²SCAN), 6 runs (131 to 132 atoms): 58 to 2,993 s each on 32 vCPUs (AMD EPYC, Intel Xeon).", "single points of a free atom or molecule in VASP, in several spin states (r²SCAN) (1 atoms): 18 s on 16 vCPUs (AMD EPYC).", "a leg of a r²SCAN trajectory in VASP, 9 runs (132 atoms): 2,194 to 5,156 s each on 32 vCPUs (AMD EPYC, Intel Xeon).", "single points in VASP (r²SCAN, r²SCAN+rVV10, PBEsol, RPBE), 2 runs (131 to 132 atoms): 137 to 181 s each on 32 vCPUs (AMD EPYC).", "single points of a free atom or molecule in VASP, in several spin states (r²SCAN, r²SCAN+rVV10, PBEsol, RPBE) (1 atoms): 28 s on 16 vCPUs (AMD EPYC).", "r²SCAN single point in VASP, with Bader's charges by critic2 (132 atoms): 99 s on 32 vCPUs (Intel Xeon).", "single points in VASP (r²SCAN, HSE06), 2 runs (131 to 132 atoms): 372 to 1,050 s each on 32 vCPUs (AMD EPYC).", "single points of a free atom or molecule in VASP, in several spin states (r²SCAN, HSE06) (1 atoms): 52 s on 16 vCPUs (AMD EPYC)."]}